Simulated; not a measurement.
{"formula": "InAlAs2", "space_group": "R3m", "property": "Pockels effect", "method": {"name": "r²SCAN perturbation theory for χ⁽²⁾, the Raman tensors and the Born charges, and r²SCAN+rVV10 finite displacements for the vibrations at Γ, in a clamped cell at 0 K and at low optical frequency", "program": "The DFT code, with our own scripts for combining those by Veithen, Gonze and Ghosez's formula", "known_error": "In our tests on three crystals whose gaps in r²SCAN are under 1.5 eV, CdSe's r was 0.9 times the measured one, GaAs's 1.4 times, and CuCl's had the wrong sign."}, "notes": ["r is in Voigt's notation, with x along a and z along c. Symmetry gives the entries that aren't listed, and all change sign in the inverted crystal.", "Each largest value is over all polarisations of the light and directions of the field. The field's sense, which isn't given, is the one that makes r positive, and its parts' signs follow that.", "A field E changes the refractive index n by −n³rE/2."], "caution": "The crystal's structure or ground state is in some doubt; see the notes after the results.", "values": {"largest_r_pm_per_V": 2.64, "largest_n3r_pm_per_V": 82.2, "largest_n3r_over_the_permittivity_along_the_field_pm_per_V": 6.73, "of_the_largest_r": {"light_polarised": "along c", "field": "along c", "electrons_part_pm_per_V": 3.42, "ions_part_pm_per_V": -0.78, "clamped_permittivity_along_the_field": 12.2, "vibrations_that_give_most": [{"frequency_cm-1": 211, "part_pm_per_V": -0.69, "kinetic_energy": "78% on As and 22% on In"}, {"frequency_cm-1": 357, "part_pm_per_V": -0.32, "kinetic_energy": "84% on Al and 16% on As"}, {"frequency_cm-1": 194, "part_pm_per_V": 0.23, "kinetic_energy": "54% on As and 39% on In"}]}, "r_pm_per_V": {"r33": -2.64, "r22": 1.34, "r51": 0.64, "r13": 0.42}, "electrons_parts_pm_per_V": {"r33": -3.42, "r22": 1.91, "r51": 0.92, "r13": 0.93}, "ions_parts_pm_per_V": {"r33": 0.78, "r22": -0.56, "r51": -0.28, "r13": -0.51}, "refractive_indices_for_light_polarised": {"across c": 3.125, "along c": 3.146}}, "structure": {"cell": {"a": 4.149, "c": 20.368}, "sites": [["In", "3a", 0, 0, 0], ["Al", "3a", 0, 0, 0.4989], ["As", "3a", 0, 0, 0.1293], ["As", "3a", 0, 0, 0.6186]], "relaxed_in": "r²SCAN+rVV10", "starting_structure": "a guess, made by putting other elements into another crystal's structure, and relaxing or resizing it with learned potentials"}, "ground_state": {"method": "r²SCAN+rVV10", "program": "dft", "energy_above_hull_meV_per_atom": 25, "magnetic_order": "none"}, "notes_on_the_results": {"notes": ["The electrons' response keeps r²SCAN's own gap, which is about 1.1 eV on its k-mesh, though a mesh can miss the band edges. The cell is clamped, as above its acoustic resonances, so the part that a piezoelectric strain adds is left out.", "The product n³r is largest for about the same light and field as r.", "The ratio of n³r to the clamped permittivity along the field is largest for about the same light and field as r.", "The remaining notes are on the crystal's structure and ground state.", "The crystal lies 25 meV per atom above another structure of this formula, one from Alexandria in space group I-42d.", "At its size, the gap in r²SCAN+rVV10 is typically 20 to 40% too narrow, by our tests, and can be under half the real one."]}, "run_times": {"this_property": ["r²SCAN DFPT Raman tensors and χ⁽²⁾ with their ground state (4 atoms, 6×6×6 k-mesh, 15×15×15 k-mesh for the density and further k-points of its own for the field's response): 4.4 min on 16 vCPUs (AMD EPYC).", "r²SCAN+rVV10 finite-difference Γ-point phonons with their ground state (4 atoms, 256 k-points): 21 s on 16 vCPUs (AMD EPYC).", "r²SCAN DFPT permittivity and Born charges with their ground state (4 atoms, 256 k-points, 1,372-point k-mesh for the density and further k-points of its own for the field's response): 79 s on 4 vCPUs (AMD EPYC).", "Together these used 81 vCPU-minutes."]}}